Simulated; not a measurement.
{"film": "Pt", "face": "Pt(111)", "precursor": "Pt(CH3)2(cod)", "co_reactants": ["O2", "NH3"], "abbreviations": {"cod": "1,5-cyclooctadiene, C8H12"}, "about": "A calculated cycle of thermal atomic layer deposition (ALD), in growth on one face of the film itself, so it says nothing of nucleation on another material. Its values are calculated, and use a measurement only where they say so. The precursor and the process may never have been tried, and volatility wasn't calculated. * marks an adsorbed species, (g) a gas and (s) a solid. Formulas show which atoms are joined, and no multiple bonds.", "caveat": "In rev-vdW-DF2's tests of this slab with Cl, CO and an adatom, a finer k-mesh than the energies' moved an energy of adsorption by up to 0.02 eV (1.5%), a wider cell (where the site was the same) by 0.03 eV (1.7%), and more held layers by 0.04 eV (2.7%), where the percentages are of those energies' mean size.", "series": ["Thermal ALD on Pt(111) with O2 and then NH3, in which the metal's precursor changes", "Thermal ALD on Pt(111) from Pt(CH3)2(cod), in which the co-reactant changes", "Thermal ALD from Pt(CH3)2(cod) and O2 and then NH3, in which the film or its face changes"], "conditions": "Pt(CH3)2(cod) at 10 Pa for 2 s, then O2 at 100 Pa for 10 s, then NH3 at 100 Pa for 10 s, each followed by 5 s in vacuum.", "method": {"slab": "The slab was cut from the crystal at rev-vdW-DF2's lattice (a = 3.954 Å), and is 6.8 Å thick, with its lowest 50% of atoms held.", "dft": "Plane-wave PAW DFT in our DFT code. Each adsorbed fragment and each step was calculated alone on a slab about 11 to 14 Å wide. Learned potentials proposed poses and paths, and rev-vdW-DF2 gave the structures and the adsorbates' harmonic vibrations. r²SCAN+rVV10, optB88-vdW and RPBE are single points on those. optB88-vdW is close kin to rev-vdW-DF2, so their agreement shows little. RPBE has no dispersion, and can leave a molecule unbound on those structures, which acts as a false barrier to its landing, so its kinetics means little for bulky precursors.", "network": "The steps were listed by rule: the loss of each ligand, the scissions of small fragments, chosen transfers of H and of ligands, and the ways to volatile products. A step outside that list may be faster. A metal complex or silane that any of our cycles doses is taken only in the pose in which it lands, even where a step makes it on the face. Some have a form that is lower by 0.2 to about 2 eV, so such a step can be far too slow. A larger ligand breaks down only by the one or two routes that a rough search with the learned potential PET-MAD found easiest, and takes H in one order. That choice matters: for one Ru precursor, adding other cycles' carbon fragments cut the growth 7 to 600 times, and the precursor's own deposition thousands of times.", "rates": "Harmonic transition-state theory, on the adsorbates' own modes less a saddle's lowest, with those under 50 cm⁻¹ raised to that, and ideal gases with their full entropy. There's no tunnelling, and equivalent paths count once. Diffusion and a molecule's landing in its adsorbed state are assumed to have no barrier. An atom joins or leaves a solid, with no barrier, as a bare adatom. On a flat face a lone one usually lies well above the solid, so the last ligand may leave more easily at a real step or island. A metal atom can also do so with one of the face's O, as at a kink, and in a further run with one halogen. Either can give etching, which may or may not be real. Where DFT's layers of a compound film's own elements, or of Al or Zn, gather into islands, atoms also pass straight between those and the solids, which can speed etching as well as growth, though a step's values are a lone adatom's. Other atoms first have to leave theirs.", "simulation": "Our own mean-field rate equations, with 15 sites a nm² and nothing fitted to measurements, ran from the clean face for up to 100 cycles. Residues can go on building up for thousands, so even a growth that isn't marked as still changing may later fall, or stop. By-products never return, one with a metal, Si or B but no C or H leaves no faster than its vapour pressure in that functional allows (where it isn't also a reactant, and the calculated solids and 100 Pa of O2 can make it up; RPBE's is often many powers of ten above the others', and can give false etching), and the face keeps its structure. In a cycle, residues stay on top and block the face, and a solid that their chemical potentials favour is only noted. The precursor was also run by itself, on the steps that all its cycles on this face share, and once more with its metal's carbides, nitrides, oxides and phosphides free to grow and one atomic layer of the film within reach. Any carbon of its own can also become graphite, with no barrier, in a third such run, and in no other. In those three its own O, and its N except on a nitride, are crowded as its other fragments are. No other solid has a surface of its own, so the model can miss the growth of an oxide that ends a real window. The cycles ended sooner only where they repeated exactly, or were very slow to integrate. Any others are marked as still changing if their deposit varied by over 5% plus 0.005 atoms a nm² in the last 30, unless they swing. A swing's mean can depend on the time steps. Bare foreign adatoms that are under 1e-20 a site name no solid, unless the face also holds islands of them, or bare carbon chains.", "crowding": "A fragment's binding weakens as in DFT's layers of it, or of one with the same two or more atoms other than H, and steeply beyond the densest, which a small cell can make too sharp for a large ligand. Any other, and NH3, is raised by the layer's spreading pressure times its van der Waals footprint, and if it's volatile by at most its binding. Any attraction in DFT's layers is left out, unless single atoms gather into islands. A gas with a calculated vapour pressure counts as volatile above 1e-4 Pa, a sharp switch that can itself start or stop the growth. Only this cycle's own layers lend their curves, so another cycle on this face may crowd the same fragment differently. A molecule that may lie on top of the layer takes almost no room, so one that evaporates slowly can pile up past a layer. A metal complex's saddle is raised as its reactants are, and any other by the mean of its two sides. There are no hydrogen bonds between unlike species, so NH3 and H2O are hindered too much. In 5678 of our rev-vdW-DF2 calculations of a fragment or a saddle in a layer of another, made after this rule was chosen, the mean rise was 0.52 eV, and 0.80 eV by this rule, whose mean error was 0.50 eV (77% of the rises' mean size). 40% of those layers were of O, CO, Cl or F, and 75% on pure metals. A full layer can jam, since a step's products need their whole size in it, which can give a false lack of growth. Growth can be very sensitive to those sizes: making one residue 7% smaller cut one cycle's a hundredfold, and giving fragments that differ only in H their own sizes, in place of one, moved some onsets by over 200 K, in several functionals alike. The model also assumes that H crowds only H, that bare metal atoms crowd only each other, that a co-reactant's own O, N, halogen, Si, B, Al or Zn species crowd only each other (but for O beside a halide or oxide precursor), and that all the rest crowd each other. In DFT's layers those groups do crowd each other. The assumption stands in for a real layer's defects and for reactions on top of it, so the groups' amounts can add up to more than a real face holds. One further run has a single group. Where a layer was calculated in two cells, and its lone fragment binds more strongly in the wider one than in the narrower, that gain is left out, as is any smaller repulsion."}, "checks_against_measurements": ["This model missed our pass mark against published processes (70% of each outcome right, and temperatures within 50 K, better than guessing their median and 75% in order). So did an earlier version, whose cases guided its changes. It ran at its own doses, on flat faces, and is fitted to no case, but wasn't built blind to any. Growth counted, self-limited or not, at any temperature that the paper tried, unless one foreign solid stayed favoured. The figures are rev-vdW-DF2's. Its new cases are too few for a pass. Of 6 processes that grew the metal, it grew it in 3, but all of those are just old cases with one more dose. In 6 that grew an oxide or a nitride, it grew no metal, but nothing else either. For 7 precursors, its temperatures of decomposition were a mean 219 K from the published ones (42% of the absolute temperature; +162 K with its sign), or 120 K (23%; +40 K) if their carbon can become graphite, against 85 K for guessing their median. Many of the published ones are only upper bounds, and one is disputed. On the old cases, which are no test of the changes, it grew the metal in 19 of the 24 that did (RPBE in 4, and rev-vdW-DF2 in 2 if every adsorbate crowds every other), and wrongly in 3 of the 11 that didn't. It was off by 78 K (16%; +58 K) in 18 lowest reported temperatures of growth, against 47 K for guessing, and by 267 K (50%; +255 K) in 8 of decomposition, or 126 K (24%; +37 K) with graphite, against 86 K. Temperatures outside 50 to 650 °C count as those ends, and without graphite 9 of the 15 precursors didn't decompose below 650 °C. Most of the processes that grew the metal burn the ligands of Ru, Rh or Ir, and none confirms the model's growth from a chloride, or of a silicide or an aluminide.", "The model also missed our pass mark on published processes for Co, Cu, Ni, Pt, W and four nitrides, with no silicide or aluminide among them. They were listed beforehand, but the model was then changed after runs on closely related cycles, and a few weren't calculated. In rev-vdW-DF2 it grew the metal in 13 of 15 that did (7 if every adsorbate crowds every other, and 4 in RPBE), though two of those were only a Cu precursor's own decomposition. The count stayed at 13 until more of nitrogen's steps were added, which made it 14, but that came after these results had been seen, so the gain is no test. It grew the metal in just 2 of 12 more that had been set aside as poorer tests. It grew a conducting nitride in 2 of 10 that did, and only from 450 °C. Of 28 that gave an oxide, another nitride or nothing, it wrongly grew the conductor in 11 (4 with that crowding), and nothing in 14. With O₂ or O₃ as the only co-reactant, all 12 processes of Co, Cu, Ni and W really gave oxides, but it gave the metal in 7. It was off by a mean 122 K (23% of the absolute temperature; +89 K with its sign) in 11 lowest reported temperatures of growth, most of all on the nitrides, against 79 K for guessing their median. In 11 temperatures of decomposition, many only bounds and none on Cu or Ni, it was off by 264 K (51%; +264 K), or 135 K (26%; +84 K) with graphite, against 66 K. Those figures count as 650 °C the 2 that didn't grow below that, and the 7 that didn't decompose (1 with graphite).", "Against the tabulated enthalpies of 26 whole reactions of 12 precursors (halides, carbonyls and RuO₄), for each molecule of precursor, the mean absolute error was 1.57 eV (47% of the mean size) in rev-vdW-DF2, 1.59 (47%) in r²SCAN+rVV10, 1.94 (57%) in optB88-vdW and 1.76 (52%) in RPBE. Every one was too far uphill in every method, so the methods' spread doesn't show this error. VASP repeated three of them in all but RPBE, and was a further 0.05 to 0.36 eV uphill (2% to 13% of the error). In rev-vdW-DF2, 93 differences between them of over 0.3 eV (5.1 on average) were 15% off, and 95% had the right sign. So rev-vdW-DF2 missed our pass mark (0.5 eV and 15%). For 3 that burn two precursors' ligands, the mean absolute error was 5.53 eV (8.9% of the mean size) in rev-vdW-DF2, 4.46 (7.1%) in r²SCAN+rVV10, 5.67 (9.1%) in optB88-vdW and 4.88 (7.8%) in RPBE. So rev-vdW-DF2 missed our pass mark (the same).", "Against 15 barriers of small molecules on Ru, Rh, Ir and NiAl, derived from measurements (three are those of functionals that match molecular beams, one of them RPBE), the mean absolute error was 0.41 eV (46% of the mean size) in rev-vdW-DF2, 0.50 (55%) in r²SCAN+rVV10, 0.35 (39%) in optB88-vdW and 0.16 (18%) in RPBE. On average rev-vdW-DF2 put the 7 from the gas 0.56 eV (77%) too low, the 5 splittings on the surface 0.29 eV (31%) too low and the 3 recombinations 0.28 eV (22%) too high. In rev-vdW-DF2, 29 differences between them of over 0.2 eV (0.87 on average) were 58% off, and 86% had the right sign. So rev-vdW-DF2 missed our pass mark (0.2 eV and 25%, with differences under 50% off and 85% right in sign). RPBE met it. Trends between faces are barely tested. No measured case had a halogen, a precursor or a large ligand, or was on Mo or a silicide.", "Against 9 binding energies of H, O and small molecules on Ru, Rh and Ir, derived from measurements, the mean absolute error was 0.33 eV (29% of the mean size) in rev-vdW-DF2, 0.49 (43%) in r²SCAN+rVV10, 0.33 (29%) in optB88-vdW and 0.29 (25%) in RPBE. In rev-vdW-DF2, all of them were too strong. RPBE's error is mostly that of NH₃ and two alkanes, which it binds too weakly or not at all. In rev-vdW-DF2, 7 differences between them of over 0.2 eV (0.61 on average) were 25% off, and 100% had the right sign. So rev-vdW-DF2 missed our pass mark (0.2 eV and 25%, with differences under 50% off and 85% right in sign). Trends between faces are barely tested. No measured case had a halogen, a precursor or a large ligand, or was on Mo or a compound."], "this_network": {"fragments": 117, "steps": {"with a saddle": 201, "with no saddle on their lowest proposed path": 6, "with an estimated top": 4, "left out for want of a value": 1}, "layers": 17, "left_out": ["CH3OH* → CH3* + OH*"]}, "how_steps_are_given": "Each functional's list is the reaction energy and the barrier (electronic, in eV), and log10 of the rate constant per second at 200, 300 and 400 °C. All are for the bare face, and count from reactants that lie apart, so crowding changes them. A rate is the constant times each reactant's coverage, and a landing's is for one site at its dose's pressure. The bonds and the prefactor are rev-vdW-DF2's, and the prefactor goes with the electronic barrier at 300 °C. The lists of fastest steps rank only scissions, chosen transfers and desorption, and not additions or most other reverse steps, which may be faster.", "cycle": {"simulation": "rev-vdW-DF2's at 325 °C", "outcome": "self-limited growth", "its last cycle's balance for each Pt atom, to two figures, without traces but with side reactions, which an endless supply of gas can make huge": "Pt(CH3)2(cod)(g) + 7.9 O2(g) + 1.6 NH3(g) → Pt(s) + 5.5 CO2(g) + 0.48 C2H2(g) + 1.3 HCN(g) + 1.9 CO(g) + 7.2 H2(g) + 0.17 N2(g) + 0.051 CH4(g) + 2.8 H2O(g)", "route": "One closed route along that cycle's net flows, for one unit of Pt. Others run beside it, so its net reaction needn't be the balance. On balance this route takes up no NH3.", "net": {"reaction": "Pt(CH3)2(cod)(g) + 10 O2(g) → Pt(s) + 10 CO2(g) + 9 H2(g)", "electronic energy, and free energy at 200, 300 and 400 °C with each gas at 1 bar, in eV": {"rev-vdW-DF2": [-38.59, -44.41, -45.34, -46.3], "r²SCAN+rVV10": [-37.47, -43.3, -44.22, -45.18], "optB88-vdW": [-38.85, -44.67, -45.6, -46.56], "RPBE": [-38.28, -44.1, -45.03, -45.98]}, "agreement": "The functionals agree on the sign at 300 °C, where they differ by up to 1.38 eV, or 3% of its mean size.", "by_other_methods": {"about": "Enthalpy at 298 K, partly from measurement. The gases and the solid's free atoms are in each method, in Gaussians, with rev-vdW-DF2's vibrations. The atoms condense by their elements' measured enthalpies of sublimation (CRC Handbook, 2000), and a compound forms from its elements in rev-vdW-DF2. It has no spin–orbit coupling, whose lowering of a heavy atom would put deposition further downhill. No rate or simulation uses it. Against the tabulated enthalpies of 12 reductions of gaseous halides and oxides by H₂, the mean absolute error was 0.46 eV (20% of the mean size) in ωB97M-V, 0.55 (23%) in ωB97M(2) and 0.35 (15%) in CCSD(T). So ωB97M-V missed our pass mark (0.5 eV and 15%). On the 26 reactions by which the slabs' methods were checked, the mean absolute error was 0.72 eV (21% of the mean size) in ωB97M-V, 0.85 (25%) in ωB97M(2) and 0.32 (9.4%) in CCSD(T). On the 3 that burn ligands, the mean absolute error was 1.68 eV (2.7% of the mean size) in ωB97M-V, 1.68 (2.7%) in ωB97M(2) and 0.32 (2.1%) in CCSD(T) (on the 1 that gave a value). No scored case had Rh or Ir.", "enthalpy_at_25_°C_eV": {"CCSD(T)": -41.76, "ωB97M-V": -41.24, "ωB97M(2)": -41.17}}}, "doses": [{"dose": "Pt(CH3)2(cod)", "sum": "Pt(CH3)2(cod)(g) → Pt(s) + CCHCHCCCHCHC* + 1/2 CCHCHC* + 13/2 H2(g)", "steps": [{"step": "Pt(CH3)2(cod)(g) → Pt(CH3)2(cod)*", "rev-vdW-DF2": [-2.1, 0.0, 3.6, 3.6, 3.6], "r²SCAN+rVV10": [-2.68, 0.0, 3.6, 3.6, 3.6], "optB88-vdW": [-2.19, 0.0, 3.6, 3.6, 3.6], "RPBE": [0.37, 0.37, -6.4, -5.6, -5.0]}, {"step": "Pt(CH3)2(cod)* → Pt(CH3)(cod)* + CH3*, with no saddle by assumption", "note": "Many starts of Pt(CH3)2(cod)* fell apart as they relaxed on the learned potential PET-MAD, so the simulation lets it split and rejoin with no saddle, beside any path that has one. DFT didn't test that.", "reaction_energy_eV": {"rev-vdW-DF2": -0.61, "r²SCAN+rVV10": -0.64, "optB88-vdW": -0.59, "RPBE": -0.8}}, {"step": "Pt(CH3)(cod)* → Pt(cod)* + CH3*", "rev-vdW-DF2": [-0.84, 0.45, 9.0, 9.8, 10.3], "r²SCAN+rVV10": [-0.84, 0.5, 8.4, 9.3, 9.9], "optB88-vdW": [-0.84, 0.5, 8.4, 9.3, 9.9], "RPBE": [-1.31, 0.34, 10.1, 10.7, 11.1], "bonds_at_the_saddle": "Pt–C 2.28 Å", "log10_prefactor": 13.7}, {"step": "Pt(cod)* → Pt(cyclo[CH2CH2CHCHCH2CHCHCH])* + H*", "rev-vdW-DF2": [0.28, 1.15, 2.6, 4.4, 5.7], "r²SCAN+rVV10": [0.07, 1.18, 2.3, 4.1, 5.5], "optB88-vdW": [0.41, 1.16, 2.5, 4.3, 5.6], "RPBE": [0.87, 1.4, -0.1, 2.2, 3.8], "bonds_at_the_saddle": "C–H 1.60 Å", "log10_prefactor": 14.6}, {"step": "Pt(cyclo[CH2CH2CHCHCH2CHCHCH])* → Pt* + cyclo[CH2CH2CHCHCH2CHCHCH]*", "note": "Its top is the highest of several saddles.", "rev-vdW-DF2": [0.52, 1.34, -1.3, 1.2, 2.9], "r²SCAN+rVV10": [0.38, 1.27, -0.6, 1.7, 3.4], "optB88-vdW": [0.56, 1.37, -1.6, 0.9, 2.7], "RPBE": [0.91, 1.77, -5.9, -2.6, -0.3], "bonds_at_the_saddle": "Pt–C 2.69 Å", "log10_prefactor": 12.9}, {"step": "cyclo[CH2CH2CHCHCH2CHCHCH]* → cyclo[CCHCH2CH2CHCHCH2CH]* + H*", "rev-vdW-DF2": [0.06, 0.66, 7.5, 8.5, 9.2], "r²SCAN+rVV10": [-0.06, 0.6, 8.1, 9.0, 9.7], "optB88-vdW": [0.18, 0.77, 6.2, 7.5, 8.4], "RPBE": [0.16, 0.76, 6.4, 7.6, 8.5], "bonds_at_the_saddle": "C–H 1.58 Å", "log10_prefactor": 14.3}, {"step": "cyclo[CCHCH2CH2CHCHCH2CH]* → cyclo[CCH2CH2CHCCHCH2CH]* + H*", "rev-vdW-DF2": [-0.28, 0.48, 9.1, 9.7, 10.2], "r²SCAN+rVV10": [-0.33, 0.47, 9.2, 9.8, 10.2], "optB88-vdW": [-0.15, 0.62, 7.6, 8.5, 9.1], "RPBE": [-0.09, 0.68, 7.0, 8.0, 8.7], "bonds_at_the_saddle": "C–H 1.50 Å", "log10_prefactor": 13.9}, {"step": "cyclo[CCH2CH2CHCCHCH2CH]* → cyclo[CCHCH2CHCCHCH2CH]* + H*", "rev-vdW-DF2": [-0.07, 0.78, 6.0, 7.3, 8.2], "r²SCAN+rVV10": [-0.17, 0.75, 6.4, 7.6, 8.4], "optB88-vdW": [0.05, 0.9, 4.7, 6.2, 7.3], "RPBE": [0.09, 0.93, 4.4, 5.9, 7.0], "bonds_at_the_saddle": "C–H 1.58 Å", "log10_prefactor": 14.1}, {"step": "cyclo[CCHCH2CHCCHCH2CH]* → cyclo[CCCH2CHCCHCH2CH]* + H*", "rev-vdW-DF2": [0.21, 1.02, 3.6, 5.4, 6.6], "r²SCAN+rVV10": [0.05, 0.94, 4.4, 6.0, 7.1], "optB88-vdW": [0.33, 1.13, 2.4, 4.4, 5.7], "RPBE": [0.33, 1.14, 2.4, 4.3, 5.7], "bonds_at_the_saddle": "C–H 1.51 Å", "log10_prefactor": 14.3}, {"step": "cyclo[CCCH2CHCCHCH2CH]* → cyclo[CCCHCH2CHCCHCH]* + H*", "rev-vdW-DF2": [0.11, 1.05, 3.8, 5.5, 6.7], "r²SCAN+rVV10": [0.0, 1.1, 3.3, 5.0, 6.3], "optB88-vdW": [0.21, 1.07, 3.5, 5.3, 6.5], "RPBE": [0.23, 1.1, 3.2, 5.0, 6.3], "bonds_at_the_saddle": "C–H 1.35 Å", "log10_prefactor": 14.7}, {"step": "cyclo[CCCHCH2CHCCHCH]* → CCHCH2CHCCHCHC*", "rev-vdW-DF2": [-0.67, 1.03, 2.8, 4.7, 6.0], "r²SCAN+rVV10": [-0.81, 1.03, 2.8, 4.7, 6.0], "optB88-vdW": [-0.71, 0.99, 3.2, 5.0, 6.3], "RPBE": [-0.81, 0.97, 3.5, 5.2, 6.5], "bonds_at_the_saddle": "C–C 1.98 Å", "log10_prefactor": 13.7}, {"step": "CCHCH2CHCCHCHC* → CCHCHCHCCHCHC* + H*", "rev-vdW-DF2": [0.18, 1.07, 3.5, 5.3, 6.5], "r²SCAN+rVV10": [0.1, 1.13, 2.9, 4.7, 6.0], "optB88-vdW": [0.25, 1.11, 3.1, 4.9, 6.2], "RPBE": [0.31, 1.17, 2.5, 4.4, 5.7], "bonds_at_the_saddle": "C–H 1.52 Å", "log10_prefactor": 14.7}, {"step": "CCHCHCHCCHCHC* → CCHCHCCCHCHC* + H*", "rev-vdW-DF2": [0.01, 0.72, 7.1, 8.2, 9.0], "r²SCAN+rVV10": [0.04, 0.85, 5.7, 7.0, 8.0], "optB88-vdW": [-0.03, 0.68, 7.5, 8.6, 9.3], "RPBE": [-0.25, 0.49, 9.5, 10.2, 10.7], "bonds_at_the_saddle": "C–H 1.50 Å", "log10_prefactor": 14.5}, {"step": "CH3* → CH2* + H*", "times": "2", "rev-vdW-DF2": [0.09, 0.7, 5.6, 6.7, 7.5], "r²SCAN+rVV10": [-0.02, 0.63, 6.4, 7.3, 8.0], "optB88-vdW": [0.22, 0.83, 4.2, 5.6, 6.5], "RPBE": [0.28, 0.88, 3.7, 5.2, 6.2], "bonds_at_the_saddle": "C–H 1.54 Å", "log10_prefactor": 12.9}, {"step": "CH2* → CH* + H*", "times": "2", "rev-vdW-DF2": [-0.62, 0.18, 12.1, 12.3, 12.4], "r²SCAN+rVV10": [-0.77, 0.08, 13.0, 13.1, 13.1], "optB88-vdW": [-0.5, 0.28, 11.0, 11.3, 11.6], "RPBE": [-0.52, 0.27, 11.2, 11.5, 11.7], "bonds_at_the_saddle": "C–H 1.35 Å", "log10_prefactor": 13.9}, {"step": "CH* → C* + H*", "times": "1/2", "rev-vdW-DF2": [0.46, 1.2, 1.6, 3.6, 5.1], "r²SCAN+rVV10": [0.29, 1.1, 2.6, 4.5, 5.8], "optB88-vdW": [0.55, 1.3, 0.5, 2.8, 4.4], "RPBE": [0.61, 1.36, -0.1, 2.2, 3.9], "bonds_at_the_saddle": "C–H 1.54 Å", "log10_prefactor": 14.2}, {"step": "2 CH* → C2H2*", "times": "1/2", "note": "Its lowest proposed path had no saddle. Any further barrier is the height of a pose on that path over the lowest one.", "rev-vdW-DF2": [0.65, 1.58, -3.9, -0.9, 1.2], "r²SCAN+rVV10": [0.79, 1.68, -5.0, -1.8, 0.4], "optB88-vdW": [0.61, 1.58, -3.9, -0.9, 1.2], "RPBE": [0.66, 1.61, -4.2, -1.2, 0.9], "log10_prefactor": 13.0}, {"step": "C2H2* + C* → CHCHC*", "times": "1/2", "rev-vdW-DF2": [0.11, 1.41, -1.6, 1.0, 2.8], "r²SCAN+rVV10": [0.22, 1.59, -3.5, -0.6, 1.5], "optB88-vdW": [0.08, 1.36, -1.1, 1.4, 3.2], "RPBE": [0.05, 1.35, -0.9, 1.5, 3.3], "bonds_at_the_saddle": "C–C 2.11 Å", "log10_prefactor": 13.4}, {"step": "CHCHC* + CH* → CHCHCHC*", "times": "1/2", "rev-vdW-DF2": [0.14, 1.3, -0.8, 1.6, 3.3], "r²SCAN+rVV10": [0.37, 1.46, -2.4, 0.3, 2.2], "optB88-vdW": [-0.01, 1.34, -1.1, 1.3, 3.1], "RPBE": [-0.04, 1.37, -1.4, 1.1, 2.9], "bonds_at_the_saddle": "C–C 2.03 Å", "log10_prefactor": 13.1}, {"step": "CHCHCHC* → CCHCHC* + H*", "times": "1/2", "rev-vdW-DF2": [-0.17, 0.46, 9.1, 9.7, 10.2], "r²SCAN+rVV10": [-0.39, 0.29, 10.9, 11.2, 11.5], "optB88-vdW": [0.06, 0.71, 6.5, 7.6, 8.4], "RPBE": [0.11, 0.77, 5.8, 7.1, 7.9], "bonds_at_the_saddle": "C–H 1.51 Å", "log10_prefactor": 13.8}, {"step": "2 H* → H2*, with no saddle by assumption", "times": "13/2", "note": "Many starts of H2* fell apart as they relaxed on the learned potential PET-MAD, so the simulation lets it split and rejoin with no saddle, beside any path that has one. DFT didn't test that.", "reaction_energy_eV": {"rev-vdW-DF2": 0.86, "r²SCAN+rVV10": 1.13, "optB88-vdW": 0.69, "RPBE": 0.65}}, {"step": "H2* → H2(g)", "times": "13/2", "rev-vdW-DF2": [0.06, 0.06, 11.6, 11.6, 11.5], "r²SCAN+rVV10": [0.08, 0.08, 11.4, 11.4, 11.3], "optB88-vdW": [0.07, 0.07, 11.5, 11.5, 11.4], "RPBE": [-0.04, 0.0, 12.7, 12.4, 12.3], "log10_prefactor": 12.1}, {"step": "Pt* → Pt(s)", "reaction_energy_eV": {"rev-vdW-DF2": -1.16, "r²SCAN+rVV10": -1.13, "optB88-vdW": -1.11, "RPBE": -1.03}}]}, {"dose": "O2", "sum": "CCHCHCCCHCHC* + 1/2 CCHCHC* + 10 O2(g) → 10 CO2(g) + 5/2 H2(g)", "steps": [{"step": "O2(g) → O2*", "times": "10", "rev-vdW-DF2": [-0.86, 0.0, 5.2, 5.1, 5.1], "r²SCAN+rVV10": [-0.94, 0.0, 5.2, 5.1, 5.1], "optB88-vdW": [-0.85, 0.0, 5.2, 5.1, 5.1], "RPBE": [-0.02, 0.0, 1.0, 1.2, 1.3]}, {"step": "O2* → 2 O*", "times": "10", "rev-vdW-DF2": [-1.83, 0.33, 9.8, 10.4, 10.8], "r²SCAN+rVV10": [-2.08, 0.36, 9.6, 10.2, 10.7], "optB88-vdW": [-1.83, 0.32, 9.9, 10.5, 10.9], "RPBE": [-1.62, 0.35, 9.6, 10.3, 10.7], "bonds_at_the_saddle": "O–O 2.05 Å", "log10_prefactor": 13.4}, {"step": "CCHCHCCCHCHC* + O* → CCHCHC(O)CCHCHC*", "rev-vdW-DF2": [-0.35, 1.03, 2.2, 4.1, 5.4], "r²SCAN+rVV10": [-0.36, 1.21, 0.2, 2.4, 4.0], "optB88-vdW": [-0.18, 1.03, 2.1, 4.0, 5.3], "RPBE": [-0.23, 1.09, 1.5, 3.5, 4.9], "bonds_at_the_saddle": "C–O 2.02 Å", "log10_prefactor": 13.1}, {"step": "CCHCHC(O)CCHCHC* → CCHCHCO* + CCHCHC*", "rev-vdW-DF2": [-0.47, 0.88, 4.1, 5.7, 6.8], "r²SCAN+rVV10": [-0.54, 0.86, 4.4, 5.9, 7.0], "optB88-vdW": [-0.56, 0.94, 3.5, 5.2, 6.4], "RPBE": [-0.71, 0.96, 3.3, 5.1, 6.3], "bonds_at_the_saddle": "C–C 1.97 Å", "log10_prefactor": 13.5}, {"step": "CCHCHC* + O* → CCHCHCO*", "times": "3/2", "rev-vdW-DF2": [-0.78, 1.65, -3.8, -0.8, 1.4], "r²SCAN+rVV10": [-0.42, 2.03, -7.9, -4.1, -1.5], "optB88-vdW": [-1.03, 1.51, -2.3, 0.4, 2.4], "RPBE": [-1.4, 1.39, -1.1, 1.5, 3.3], "bonds_at_the_saddle": "C–O 1.97 Å", "log10_prefactor": 13.7}, {"step": "CCHCHCO* → CHCHC* + CO*", "times": "5/2", "rev-vdW-DF2": [-0.48, 0.82, 4.9, 6.4, 7.4], "r²SCAN+rVV10": [-0.74, 0.72, 6.0, 7.2, 8.1], "optB88-vdW": [-0.28, 0.94, 3.6, 5.3, 6.4], "RPBE": [-0.19, 1.04, 2.6, 4.4, 5.7], "bonds_at_the_saddle": "C–C 2.10 Å", "log10_prefactor": 13.6}, {"step": "CHCHC* + O* → CCHCHO*", "times": "5/2", "rev-vdW-DF2": [-0.84, 1.17, 0.9, 3.1, 4.6], "r²SCAN+rVV10": [-0.65, 1.36, -1.1, 1.4, 3.1], "optB88-vdW": [-0.93, 1.13, 1.3, 3.4, 4.8], "RPBE": [-1.1, 1.12, 1.4, 3.5, 4.9], "bonds_at_the_saddle": "C–O 2.51 Å", "log10_prefactor": 13.3}, {"step": "CCHCHO* → CCHCO* + H*", "times": "5/2", "rev-vdW-DF2": [-0.35, 0.56, 8.8, 9.7, 10.3], "r²SCAN+rVV10": [-0.41, 0.59, 8.6, 9.4, 10.1], "optB88-vdW": [-0.26, 0.64, 8.0, 9.0, 9.7], "RPBE": [-0.38, 0.51, 9.4, 10.2, 10.7], "bonds_at_the_saddle": "C–H 1.50 Å", "log10_prefactor": 14.6}, {"step": "CCHCO* → CHC* + CO*", "times": "5/2", "rev-vdW-DF2": [0.0, 0.87, 5.2, 6.7, 7.8], "r²SCAN+rVV10": [-0.14, 0.86, 5.3, 6.8, 7.9], "optB88-vdW": [0.07, 0.85, 5.3, 6.9, 7.9], "RPBE": [0.09, 0.89, 5.0, 6.6, 7.7], "bonds_at_the_saddle": "C–C 2.21 Å", "log10_prefactor": 14.4}, {"step": "CHC* → CH* + C*", "times": "5/2", "rev-vdW-DF2": [-0.85, 0.67, 5.3, 6.5, 7.4], "r²SCAN+rVV10": [-1.0, 0.57, 6.3, 7.4, 8.1], "optB88-vdW": [-0.84, 0.76, 4.4, 5.8, 6.7], "RPBE": [-0.84, 0.81, 3.9, 5.3, 6.4], "bonds_at_the_saddle": "C–C 1.52 Å", "log10_prefactor": 12.4}, {"step": "CH* → C* + H*", "times": "5/2", "values": "as above"}, {"step": "CO* + O* → CO2*", "times": "10", "rev-vdW-DF2": [-0.09, 1.02, 2.1, 4.0, 5.4], "r²SCAN+rVV10": [0.17, 1.14, 0.8, 3.0, 4.5], "optB88-vdW": [-0.21, 0.98, 2.5, 4.4, 5.7], "RPBE": [-0.72, 0.95, 2.9, 4.7, 6.0], "bonds_at_the_saddle": "O–C 1.96 Å", "log10_prefactor": 13.0}, {"step": "CO2* → CO2(g)", "times": "10", "rev-vdW-DF2": [0.17, 0.17, 12.3, 12.5, 12.6], "r²SCAN+rVV10": [0.26, 0.26, 11.4, 11.7, 11.9], "optB88-vdW": [0.23, 0.23, 11.7, 12.0, 12.2], "RPBE": [-0.1, 0.0, 13.0, 13.1, 13.1], "log10_prefactor": 14.0}, {"step": "H* + O* → OH*", "times": "5", "rev-vdW-DF2": [0.03, 1.01, 2.4, 4.3, 5.7], "r²SCAN+rVV10": [0.15, 1.2, 0.3, 2.6, 4.2], "optB88-vdW": [-0.04, 0.97, 2.8, 4.7, 6.0], "RPBE": [-0.11, 0.94, 3.2, 5.0, 6.2], "bonds_at_the_saddle": "O–H 1.64 Å", "log10_prefactor": 13.2}, {"step": "OH* + C* → COH*", "times": "5", "rev-vdW-DF2": [-1.29, 0.71, 5.7, 7.0, 7.9], "r²SCAN+rVV10": [-1.1, 0.84, 4.3, 5.8, 6.9], "optB88-vdW": [-1.31, 0.71, 5.7, 7.0, 8.0], "RPBE": [-1.55, 0.61, 6.8, 7.9, 8.7], "bonds_at_the_saddle": "C–O 2.21 Å", "log10_prefactor": 13.3}, {"step": "COH* → CO* + H*", "times": "5", "rev-vdW-DF2": [-0.48, 0.95, 4.2, 5.7, 6.8], "r²SCAN+rVV10": [-0.52, 1.0, 3.7, 5.3, 6.4], "optB88-vdW": [-0.47, 0.98, 3.9, 5.5, 6.6], "RPBE": [-0.48, 1.01, 3.6, 5.2, 6.4], "bonds_at_the_saddle": "O–H 1.31 Å", "log10_prefactor": 14.1}, {"step": "2 H* → H2*, with no saddle by assumption", "times": "5/2", "values": "as above"}, {"step": "H2* → H2(g)", "times": "5/2", "values": "as above"}]}]}, "competing_reactions": {"fastest_steps_of_each_reactant_and_ligand": {"Pt(CH3)2(cod)*": [{"step": "Pt(CH3)2(cod)* → Pt(CH3)(cod)* + CH3*, with no saddle by assumption", "values": "as above"}, {"step": "Pt(CH3)2(cod)* → Pt(CH3)2* + cod*", "note": "Its lowest proposed path only rose, with no saddle, so the barrier is a lower bound for that path.", "rev-vdW-DF2": [-0.49, 0.33, 10.9, 11.5, 11.9], "r²SCAN+rVV10": [-0.6, 0.36, 10.5, 11.2, 11.7], "optB88-vdW": [-0.43, 0.24, 11.9, 12.3, 12.6], "RPBE": [-0.66, 0.02, 13.0, 13.1, 13.1], "log10_prefactor": 14.4}, {"step": "Pt(CH3)2(cod)* → Pt(cyclo[CH2CH2CHCHCH2CHCHCH])(CH3)2* + H*", "rev-vdW-DF2": [-0.47, 0.51, 9.6, 10.4, 11.0], "r²SCAN+rVV10": [-0.65, 0.5, 9.6, 10.4, 11.0], "optB88-vdW": [-0.33, 0.49, 9.8, 10.6, 11.1], "RPBE": [-0.28, 0.45, 10.2, 10.9, 11.4], "bonds_at_the_saddle": "C–H 2.58 Å", "log10_prefactor": 14.9}, {"step": "Pt(CH3)2(cod)* → Pt(CH3)2(cod)(g)", "rev-vdW-DF2": [2.1, 2.1, -3.2, 0.6, 3.3], "r²SCAN+rVV10": [2.68, 2.68, -9.4, -4.5, -1.1], "optB88-vdW": [2.19, 2.19, -4.1, -0.2, 2.6], "RPBE": [-0.37, 0.0, 13.0, 13.1, 13.1], "log10_prefactor": 19.1}], "O2*": [{"step": "O2* → 2 O*", "values": "as above"}, {"step": "O2* → O2(g)", "rev-vdW-DF2": [0.86, 0.86, 8.1, 9.6, 10.6], "r²SCAN+rVV10": [0.94, 0.94, 7.3, 8.9, 10.1], "optB88-vdW": [0.85, 0.85, 8.3, 9.8, 10.8], "RPBE": [0.02, 0.02, 13.0, 13.1, 13.1], "log10_prefactor": 17.2}], "NH3*": [{"step": "NH3* → NH3(g)", "rev-vdW-DF2": [1.19, 1.19, 3.8, 5.8, 7.1], "r²SCAN+rVV10": [1.36, 1.36, 2.0, 4.2, 5.8], "optB88-vdW": [1.17, 1.17, 4.1, 6.0, 7.3], "RPBE": [0.62, 0.62, 9.9, 10.8, 11.4], "log10_prefactor": 16.2}, {"step": "NH3* + NH* → 2 NH2*", "rev-vdW-DF2": [0.66, 1.1, 1.7, 3.4, 4.7], "r²SCAN+rVV10": [0.67, 1.21, 0.5, 2.5, 3.9], "optB88-vdW": [0.66, 1.09, 1.8, 3.5, 4.8], "RPBE": [0.72, 1.06, 2.1, 3.8, 5.0], "bonds_at_the_saddle": "N–H 1.24 Å, H–N 1.34 Å", "log10_prefactor": 13.1}, {"step": "NH3* + N* → NH2* + NH*", "rev-vdW-DF2": [0.21, 1.18, 0.8, 2.7, 4.0], "r²SCAN+rVV10": [0.16, 1.27, -0.2, 1.9, 3.4], "optB88-vdW": [0.23, 1.16, 0.9, 2.8, 4.1], "RPBE": [0.38, 1.21, 0.4, 2.4, 3.8], "bonds_at_the_saddle": "N–H 1.17 Å, N–H 1.57 Å", "log10_prefactor": 13.0}, {"step": "NH3* → NH2* + H*", "rev-vdW-DF2": [0.56, 1.38, -0.3, 2.0, 3.5], "r²SCAN+rVV10": [0.44, 1.41, -0.7, 1.6, 3.3], "optB88-vdW": [0.65, 1.38, -0.3, 1.9, 3.5], "RPBE": [0.75, 1.41, -0.6, 1.7, 3.3], "bonds_at_the_saddle": "N–H 1.88 Å", "log10_prefactor": 14.1}], "CH3*": [{"step": "CH3* → CH2* + H*", "values": "as above"}, {"step": "CH3* + O* → CH2* + OH*", "rev-vdW-DF2": [0.12, 1.46, -2.0, 0.5, 2.2], "r²SCAN+rVV10": [0.13, 1.6, -3.4, -0.7, 1.2], "optB88-vdW": [0.19, 1.54, -2.8, -0.2, 1.6], "RPBE": [0.17, 1.55, -2.8, -0.2, 1.6], "bonds_at_the_saddle": "C–H 1.36 Å, H–O 1.22 Å", "log10_prefactor": 13.3}, {"step": "CH3* → CH3(g)", "rev-vdW-DF2": [2.28, 2.28, -7.2, -3.2, -0.5], "r²SCAN+rVV10": [2.24, 2.24, -6.8, -2.9, -0.2], "optB88-vdW": [2.25, 2.25, -6.9, -3.0, -0.3], "RPBE": [1.75, 1.75, -1.6, 1.4, 3.5], "log10_prefactor": 16.8}], "cod*": [{"step": "cod* → cyclo[CH2CH2CHCHCH2CHCHCH]* + H*", "rev-vdW-DF2": [-0.33, 0.67, 7.5, 8.5, 9.3], "r²SCAN+rVV10": [-0.48, 0.72, 7.1, 8.1, 8.9], "optB88-vdW": [-0.2, 0.68, 7.5, 8.5, 9.2], "RPBE": [-0.11, 0.73, 6.9, 8.1, 8.8], "bonds_at_the_saddle": "C–H 1.53 Å", "log10_prefactor": 14.4}, {"step": "cod* + O* → cyclo[CH2CH2CHCHCH2CHCHCH]* + OH*", "rev-vdW-DF2": [-0.3, 0.98, 3.7, 5.3, 6.5], "r²SCAN+rVV10": [-0.34, 1.02, 3.3, 5.0, 6.2], "optB88-vdW": [-0.24, 0.99, 3.6, 5.2, 6.4], "RPBE": [-0.22, 1.06, 2.8, 4.6, 5.9], "bonds_at_the_saddle": "C–H 1.32 Å, H–O 1.25 Å", "log10_prefactor": 13.9}, {"step": "cod* → cod(g)", "rev-vdW-DF2": [2.21, 2.21, -3.9, 0.2, 3.0], "r²SCAN+rVV10": [2.73, 2.73, -9.4, -4.4, -0.9], "optB88-vdW": [2.14, 2.14, -3.2, 0.8, 3.5], "RPBE": [0.17, 0.17, 13.0, 13.1, 13.1], "log10_prefactor": 19.6}]}, "the_precursor_alone": {"about": "One dose and purge of the precursor on the clean face at 400 °C, in rev-vdW-DF2's simulation.", "gases_given_off_less_taken_up_per_nm2": {"H2(g)": 14, "Pt(CH3)2(cod)(g)": -2.4, "C2H2(g)": 0.18, "cod(g)": 0.14, "CH4(g)": 0.11}, "left_on_each_nm2": {"CCHCHCHCCHCHC*": 2.3, "CCHCHC*": 0.59, "CCHCHCHC*": 0.21, "CHCCHCHC*": 0.19}, "one_of_its_routes": "Pt(CH3)2(cod)(g) → Pt(s) + CCHCHCHCCHCHC* + 1/2 CCHCHC* + 6 H2(g)", "steps": [{"step": "Pt(CH3)2(cod)(g) → Pt(CH3)2(cod)*", "values": "as above"}, {"step": "Pt(CH3)2(cod)* → Pt(CH3)(cod)* + CH3*, with no saddle by assumption", "values": "as above"}, {"step": "Pt(CH3)(cod)* → Pt(cod)* + CH3*", "values": "as above"}, {"step": "Pt(cod)* → Pt(cyclo[CH2CH2CHCHCH2CHCHCH])* + H*", "values": "as above"}, {"step": "Pt(cyclo[CH2CH2CHCHCH2CHCHCH])* → Pt* + cyclo[CH2CH2CHCHCH2CHCHCH]*", "values": "as above"}, {"step": "cyclo[CH2CH2CHCHCH2CHCHCH]* → cyclo[CCHCH2CH2CHCHCH2CH]* + H*", "values": "as above"}, {"step": "cyclo[CCHCH2CH2CHCHCH2CH]* → cyclo[CCH2CH2CHCCHCH2CH]* + H*", "values": "as above"}, {"step": "cyclo[CCH2CH2CHCCHCH2CH]* → cyclo[CCHCH2CHCCHCH2CH]* + H*", "values": "as above"}, {"step": "cyclo[CCHCH2CHCCHCH2CH]* → cyclo[CCCH2CHCCHCH2CH]* + H*", "values": "as above"}, {"step": "cyclo[CCCH2CHCCHCH2CH]* → cyclo[CCCHCH2CHCCHCH]* + H*", "values": "as above"}, {"step": "cyclo[CCCHCH2CHCCHCH]* → CCHCH2CHCCHCHC*", "values": "as above"}, {"step": "CCHCH2CHCCHCHC* → CCHCHCHCCHCHC* + H*", "values": "as above"}, {"step": "CH3* → CH2* + H*", "times": "2", "values": "as above"}, {"step": "CH2* → CH* + H*", "times": "2", "values": "as above"}, {"step": "CH* → C* + H*", "values": "as above"}, {"step": "2 CH* → C2H2*", "times": "1/2", "values": "as above"}, {"step": "C2H2* + C* → CHCHC*", "times": "1/2", "values": "as above"}, {"step": "CHCHC* + C* → CCHCHC*", "times": "1/2", "rev-vdW-DF2": [-0.48, 1.35, -1.1, 1.4, 3.2], "r²SCAN+rVV10": [-0.31, 1.56, -3.3, -0.5, 1.5], "optB88-vdW": [-0.5, 1.33, -0.9, 1.5, 3.3], "RPBE": [-0.54, 1.31, -0.7, 1.7, 3.4], "bonds_at_the_saddle": "C–C 2.19 Å", "log10_prefactor": 13.3}, {"step": "2 H* → H2*, with no saddle by assumption", "times": "6", "values": "as above"}, {"step": "H2* → H2(g)", "times": "6", "values": "as above"}, {"step": "Pt* → Pt(s)", "values": "as above"}]}, "by_thermodynamics": {"about": "Each reactant's most favourable overall reaction by itself or with the film, whatever its rate, among the calculated solids and this network's gases, by rev-vdW-DF2's free energy at 300 °C.", "Pt(CH3)2(cod)": {"reaction": "Pt(CH3)2(cod)(g) → Pt(s) + 11/2 C(s) + 9/2 CH4(g)", "electronic energy, and free energy at 200, 300 and 400 °C with each gas at 1 bar, in eV": {"rev-vdW-DF2": [-4.5, -6.96, -7.41, -7.86], "r²SCAN+rVV10": [-4.66, -7.12, -7.57, -8.02], "optB88-vdW": [-4.57, -7.03, -7.49, -7.93], "RPBE": [-4.2, -6.66, -7.12, -7.56]}, "agreement": "The functionals agree on the sign at 300 °C, where they differ by up to 0.45 eV, or 6% of its mean size."}, "O2": {"reaction": "3/2 Pt(s) + O2(g) → 1/2 Pt3O4(s)", "electronic energy, and free energy at 200, 300 and 400 °C with each gas at 1 bar, in eV": {"rev-vdW-DF2": [-1.89, -0.94, -0.76, -0.57], "r²SCAN+rVV10": [-2.03, -1.09, -0.9, -0.72], "optB88-vdW": [-2.13, -1.19, -1.0, -0.82], "RPBE": [-1.02, -0.08, 0.11, 0.29]}, "agreement": "The functionals disagree on the sign at 300 °C, where they differ by up to 1.11 eV, or 160% of its mean size."}, "NH3": {"reaction": "NH3(g) → 3/2 H2(g) + 1/2 N2(g)", "electronic energy, and free energy at 200, 300 and 400 °C with each gas at 1 bar, in eV": {"rev-vdW-DF2": [0.84, -0.01, -0.12, -0.24], "r²SCAN+rVV10": [0.99, 0.14, 0.03, -0.09], "optB88-vdW": [0.77, -0.08, -0.19, -0.31], "RPBE": [0.8, -0.05, -0.16, -0.28]}, "agreement": "The functionals disagree on the sign at 300 °C, where they differ by up to 0.22 eV, or 176% of its mean size."}}, "decomposition_in_the_gas": {"method": "Single points in Gaussian bases in our DFT code, on PBE0-D3(BJ) structures, for the single steps that a search with the learned potential OrbMol-v2 found likeliest. Saddles have transition-state theory's rates, and bonds that break without one a ceiling, from rejoining at every collision. The rates are for 10 Pa of the vapour in 100 Pa of N2, and are forward ones alone, so less is lost where the products rejoin. Surfaces, chains and routes of several steps aren't counted, and can be far faster. Against 5 measured rates of silanes' and aluminium alkyls' eliminations at high pressure, the rates were off by a mean factor of 18.1 in ωB97M-V, 19.8 in PBE0-D3(BJ) and 86.0 in r²SCAN-D4. As free-energy barriers, in ωB97M-V, 8 differences between them of over 0.2 eV (0.68 on average) were 29% off, and 100% had the right sign. So ωB97M-V missed our pass mark (tenfold, with differences under 50% off and 85% right in sign). No transition metal's rate was checked, nor the slowing at low pressure. These rates aren't in the simulation.", "Pt(CH3)2(cod)": {"fastest_at_400_°C": "Pt(CH3)2(cod) → Pt(CH3)2 + cod", "doubts": ["The total lacks Pt(CH3)2(cod) → Pt(cod) + C2H6, which has no rate but may be faster.", "A cyclic diene can pass its hydrogens to the metal and on to another ligand, or lose them as H2, in several steps, which the total lacks."], "log10 of a ceiling on the calculated channels' forward rate per second at 200, 300 and 400 °C": {"ωB97M-V": [-5.3, -0.9, 2.2], "PBE0-D3(BJ)": [-5.6, -1.1, 2.0], "r²SCAN-D4": [-6.0, -1.4, 1.7], "ωB97M(2)": [-8.2, -3.2, 0.2], "CCSD(T)": [-5.4, -0.9, 2.2]}}, "O2": {"fastest_at_400_°C": "O2 → 2 O", "log10 of a ceiling on the calculated channels' forward rate per second at 200, 300 and 400 °C": {"ωB97M-V": [-48.3, -38.7, -32.0], "PBE0-D3(BJ)": [-49.1, -39.4, -32.5], "r²SCAN-D4": [-51.4, -41.2, -34.1], "ωB97M(2)": [-47.9, -38.4, -31.7], "CCSD(T)": [-45.8, -36.6, -30.2]}}, "NH3": {"fastest_at_400_°C": "NH3 → NH2 + H", "log10 of a ceiling on the calculated channels' forward rate per second at 200, 300 and 400 °C": {"ωB97M-V": [-38.2, -29.6, -23.6], "PBE0-D3(BJ)": [-36.8, -28.6, -22.7], "r²SCAN-D4": [-36.3, -28.1, -22.3], "ωB97M(2)": [-38.4, -29.8, -23.8], "CCSD(T)": [-37.9, -29.4, -23.5]}}}}, "simulated_growth": {"about": "Simulated every 25 °C. Growth is the metal's atoms a nm² in the last cycle, and counts from 0.15. It's unlimited, as in chemical vapour deposition, if it's over 30 or if a dose of the precursor by itself still deposits over a quarter as much after 200 to 1,900 s of it, on the shared steps, which lack any traps or routes that this cycle's add. That deposit may then still be changing, by tenfold or more. What one reactant deposits otherwise is named at about that share, and etching is a net loss of the metal. Such rates assume an endless supply of gas. Self-limited growth needn't be saturated, since the cycle may clear the residues that stop a reactant by itself. A window is where growth is self-limited, the metal's share of the deposit is within 9 at.% of the film's, the precursor doesn't go on depositing with its residues, and no foreign solid is named. One is named only if it's favoured at the end of every dose (in unlimited growth, of the precursor's), among the elements and the incomplete set of compounds, nearly all binary, that were calculated. The face also has to hold over one atom a nm² of each of its foreign elements, even if only in whole ligands, so a solid may be favoured within a window too. Of several, the one that gains most for each of its atoms is named, though another may be more stable. Where the cycles swing, and no solid passes that test in all of them, one that passes it in over half of them is named. All four functionals put every checked deposition from a halide, a carbonyl or RuO4 too far uphill, by about half of its enthalpy's mean size, so a lack of growth, or etching, may be false even where they agree.", "doubt": "As the precursor lands, a ligand already lets go of much of its hold on the metal, so its binding includes that, and its first barriers aren't those of the whole molecule. Whether a search finds such a form is partly chance, and can make similar precursors' binding differ by over 2 eV. The precursor's carbon has no sink in the model's main runs, so any that stays shuts the face, and limits the growth by assumption. A lack of deposition by the precursor alone, or a window's upper end, is therefore no sign that it's stable. In the other limit, if its carbon can also become graphite with no barrier, which may be too easy, the precursor alone first goes on depositing at 450 °C in rev-vdW-DF2. Only bare C atoms and chains become graphite, so any other fragments can jam the face, and delay that by over 100 K. PtO2 leaves as fast as its vapour pressure in the model allows at 450 to 500 °C in optB88-vdW. That rate is an upper bound, and the pressure can be several powers of ten off, so any etching, onset or end of growth there is unsure. At 125 °C in optB88-vdW the cycles don't settle, but swing, and their mean is given. Such swings need the model's uniform layer, and may not be real. Up to 400 °C the film is etched as PtO2 in only some functionals (325 and 400 °C in RPBE), so that may be their error. At 325 °C that gas's vapour pressure is about 1e-10 Pa in rev-vdW-DF2, 1e-17 Pa in r²SCAN+rVV10, 1e-11 Pa in optB88-vdW and 1e3 Pa in RPBE. Whether rev-vdW-DF2 has a window rests on which adsorbates are assumed to crowd each other.", "rev-vdW-DF2": {"outcomes": {"50 to 150 °C": "no growth of Pt, with solid C favoured", "175 to 200 °C": "self-limited growth, with solid C favoured", "225 to 625 °C": "self-limited growth", "650 °C": "etching"}, "°C": [100, 150, 200, 250, 300, 350, 400], "Pt in a cycle": [0, 0.085, 0.99, 2.2, 2.4, 2.4, 2.4], "Pt from the precursor alone, with no sink for its carbon": [0, 0.011, 0, 0, 0, 0, 0.013], "Pt from the precursor alone, if its residues can form solids, and its carbon graphite, with no barrier": [0, 0.011, 0.0078, 0, 0, 0, 0], "C left in broken ligands by its first dose": [9.6, 16, 18, 21, 23, 23, 23], "at_150_°C_where_the_cycles_give_no_growth": {"left_on_each_nm2": {"O*": 5.2, "Pt(cyclo[CH2CH2CHCHCH2CHCHCH])*": 2.1, "CCHCHC*": 0.41, "C*": 0.12}, "most_limiting_step": "Pt(cyclo[CH2CH2CHCHCH2CHCHCH])* → Pt* + cyclo[CH2CH2CHCHCH2CHCHCH]*, in the dose and purge of O2. Its barrier on the bare face is 1.34 eV. Made ten times faster both ways, it raises the growth a few cycles later from 0.085 to 0.25, the most of 48 tried that pile up no residue. Over the last 20 of 200 more cycles the mean growth is 0.19 with that haste, and 0.084 without. It makes a bare adatom, which real growth may not need."}}, "r²SCAN+rVV10": {"outcomes": {"50 to 250 °C": "no growth of Pt, with solid C favoured", "275 °C": "no growth of Pt", "300 to 650 °C": "self-limited growth"}, "°C": [100, 150, 200, 250, 300, 350, 400], "Pt in a cycle": [0, 0, 0.038, 0.034, 2.9, 2.9], "Pt from the precursor alone, with no sink for its carbon": [0, 0.02, 0, 0, 0, 0, 0.0074], "Pt from the precursor alone, if its residues can form solids, and its carbon graphite, with no barrier": [0, 0.027, 0, 0, 0, 0, 0], "still_changing_in_the_last_cycle": "250 to 275 °C", "earlier_cycles_that_did_grow_where_the_last_doesn't,_if_ten_or_more": {"150 °C": 10, "250 °C": 49}, "where_the_layer_swings_from_cycle_to_cycle_so_that_the_last_ones'_mean_is_given": "125 °C", "C left in broken ligands by its first dose": [12, 17, 18, 20, 22, 22, 22], "at_275_°C_where_the_cycles_give_no_growth": {"left_on_each_nm2": {"N*": 5.4, "CCHCHC*": 4.1, "CCHCHCHC*": 0.2}, "most_limiting_step": "CCHCHC* + O* → CCHCHCO*, in the dose and purge of O2. Its barrier on the bare face is 2.03 eV. Made ten times faster both ways, it raises the growth a few cycles later from 0.084 to 1.4, the most of 61 tried that pile up no residue. Over the last 20 of 200 more cycles the mean growth is 1.4 with that haste, and 0.086 without."}}, "optB88-vdW": {"outcomes": {"50 to 150 °C": "no growth of Pt, with solid C favoured", "175 to 225 °C": "self-limited growth, with solid C favoured", "250 to 550 °C": "self-limited growth", "575 to 650 °C": "etching"}, "°C": [100, 150, 200, 250, 300, 350, 400], "Pt in a cycle": [0, 0.068, 1.3, 2.9, 3.0, 2.7, 2.7], "Pt from the precursor alone, with no sink for its carbon": [0, 0.007, 0.013, 0, 0, 0, 0], "Pt from the precursor alone, if its residues can form solids, and its carbon graphite, with no barrier": [0, 0.007, 0.022, 0, 0, 0.021, 3.4], "where_the_layer_swings_from_cycle_to_cycle_so_that_the_last_ones'_mean_is_given": "125 °C", "C left in broken ligands by its first dose": [5.8, 14, 17, 21, 24, 24, 24], "at_150_°C_where_the_cycles_give_no_growth": {"left_on_each_nm2": {"O*": 5.5, "Pt(cyclo[CH2CH2CHCHCH2CHCHCH])*": 2.4, "N*": 0.092, "PtO2*": 0.065}, "most_limiting_step": "Pt(cyclo[CH2CH2CHCHCH2CHCHCH])* → Pt* + cyclo[CH2CH2CHCHCH2CHCHCH]*, in the dose and purge of O2. Its barrier on the bare face is 1.37 eV. Made ten times faster both ways, it raises the growth a few cycles later from 0.068 to 0.44, the most of 51 tried that pile up no residue. Over the last 20 of 200 more cycles the mean growth is 0.41 with that haste, and 0.068 without. It makes a bare adatom, which real growth may not need."}}, "RPBE": {"outcomes": {"50 to 275 °C": "no growth of Pt", "300 to 325 °C": "etching", "350 to 375 °C": "no growth of Pt", "400 to 650 °C": "etching"}, "°C": [100, 150, 200, 250, 300, 350, 400], "Pt in a cycle": [0, 0, 0, -0.039, -0.21, -0.098, -0.18], "Pt from the precursor alone, with no sink for its carbon": [0, 0, 0, 0, 0, 0, 0], "Pt from the precursor alone, if its residues can form solids, and its carbon graphite, with no barrier": [0, 0, 0, 0, 0, 0, 0], "still_changing_in_the_last_cycle": "325 to 350 °C", "C left in broken ligands by its first dose": [0, 0, 0, 0, 0, 0, 0], "at_375_°C_where_the_cycles_give_no_growth": {"left_on_each_nm2": {"N*": 2.4}}}, "rev-vdW-DF2, if every adsorbate crowds every other": {"50 to 650 °C": "no growth of Pt, with solid C favoured"}}, "one_simulated_cycle": {"about": "Cycle 4 of rev-vdW-DF2's simulation at 325 °C, on each nm². Only the largest amounts are given.", "doses": [{"dose": "Pt(CH3)2(cod)", "gases_given_off_less_taken_up": {"H2(g)": 15, "Pt(CH3)2(cod)(g)": -2.4, "C2H2(g)": 0.33, "CH4(g)": 0.12, "cod(g)": 0.085, "HCN(g)": 0.085, "N2(g)": 0.033}, "left_after_its_purge": {"N*": 4.6, "CCHCHCCCHCHC*": 2.5, "CCHCHC*": 0.64}}, {"dose": "O2", "gases_given_off_less_taken_up": {"O2(g)": -19, "CO2(g)": 14, "CO(g)": 4.6, "H2O(g)": 3.8, "HCN(g)": 1.2, "C2H2(g)": 0.85, "H2(g)": 0.46}, "left_after_its_purge": {"O*": 3.2, "CN*": 1.8, "N*": 1.4}}, {"dose": "NH3", "gases_given_off_less_taken_up": {"NH3(g)": -4.0, "H2O(g)": 3.1, "H2(g)": 2.0, "HCN(g)": 1.8, "N2(g)": 0.34, "O2(g)": 0.036}, "left_after_its_purge": {"N*": 4.8}}]}, "simulated_window_up_to_400_°C": {"rev-vdW-DF2": "225 to 400 °C", "r²SCAN+rVV10": "300 to 400 °C", "optB88-vdW": "250 to 400 °C", "RPBE": "none", "agreement": "The functionals disagree on whether there is one.", "rev-vdW-DF2, if every adsorbate crowds every other": "none", "rev-vdW-DF2, if the steps whose tops weren't found have no barrier": "225 to 400 °C", "what the precursor's own deposition leaves of each window if its carbon can also become graphite with no barrier": {"rev-vdW-DF2": "225 to 400 °C", "r²SCAN+rVV10": "300 to 400 °C", "optB88-vdW": "250 to 375 °C"}, "caveat": "Within rev-vdW-DF2's window, a long dose of the precursor by itself favours solid C. It might go on decomposing on that solid, which the model can't show, so a real window may end far lower.", "solids_within_a_cycle": "At 325 °C rev-vdW-DF2 favours solid C after Pt(CH3)2(cod), by 0.92 eV an atom; and Pt3O4 after O2, by 0.10 eV an atom. The model keeps such atoms on top, for another dose to remove, so a real film may be less pure, or that solid.", "self-limited growth, without the window's other conditions": {"rev-vdW-DF2": "175 to 400 °C", "r²SCAN+rVV10": "300 to 400 °C", "optB88-vdW": "175 to 400 °C", "RPBE": "none"}}}